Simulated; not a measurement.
{"material": "amorphous Ga₂₆Ge₂₅Se₄₉", "family": "infrared chalcogenide glasses", "design": {"base": "Se", "second": "Ga", "second_percent": 26, "third": "Ge", "third_percent": 25, "fourth": null, "fourth_percent": 0}, "nominal_atomic_percent": {"Ga": 26.0, "Ge": 25.0, "Se": 49.0}, "method": "A learned potential (a NEP) cooled 6 melts of about 100 atoms (starting temperature 1200 K) at 0.7 K/ps, under 0.3 GPa, and another, PET-MAD, annealed them. r²SCAN+rVV10 then relaxed each glass's atoms and volume at 0 K. The melts were cooled under a load, which was chosen to bring six trial glasses near their measured densities. So fast a quench leaves more disorder than a real glass has, and the composition may really crystallise or unmix. VASP then calculated the cells in r²SCAN+rVV10 at one k-point, without spin. A cell counts as relaxed if no force is over 0.15 eV/Å. A learned potential proposes how the ions follow a strain or a field, and directions in which it slides are pinned. That can leave one cell's modulus a fifth too high. The moduli are Voigt's averages, an upper bound. Neighbours are counted within 0.4 Å of the sum of their covalent radii but not across four-membered rings, and their means are over the atoms. The mean bond length averages each kind of bond's median. The formation energy is from the elements' crystals and molecules, whose runs had their own cutoff and k-meshes, with no correction. The electrons' responses are plain r²SCAN's. The spectrum is of independent electrons on a finer mesh, with the empty bands raised by HSE06's shift. Tauc's line is fitted where α is 100,000 to 400,000 per cm. The index is at 1550 nm, from that spectrum alone. The index leaves out the defects' absorption, below the Tauc gap or under 0.25 eV in r²SCAN. A nearly gapless cell's index can be a fifth from the others'.", "check_against_measurements": {"summary": "Against measurements on chalcogenide films and glasses, this method's mean error, and its root-mean-square error in a change, were: density 3% low and 4% (32 cases, and 1 with no value); Young's modulus 14% low and 20% (32 cases); index 7% high and 11% (18 cases); dielectric constant κ 4% high and 24% (8 cases, and 2 with no value); Tauc gap 22% low and 29% (27 cases). Over amorphous materials of all sorts, they were 1% high and 2% for 50 bond lengths, and 1% high and 13% for 53 coordination numbers. Between like materials the Tauc gap did no better than predicting no change. There were too few cases to judge dielectric constant κ. No formation energy or thermal conductivity was compared.", "properties": {"density": {"bar": "met", "least_change_taken_as_resolved": "10%"}, "Young's modulus": {"bar": "missed, with an error in a change of 20%, against a bar of 13% and 44% for predicting no change", "least_change_taken_as_resolved": "22%"}, "refractive index": {"bar": "missed, with an error in a change of 11%, against a bar of 3.5% and 22% for predicting no change", "least_change_taken_as_resolved": "13%"}, "mean bond length": {"bar": "missed, with an error in a change of 2.7% among films, against a bar of 2% and 22% for predicting no change", "least_change_taken_as_resolved": "4%"}, "mean coordination number": {"bar": "missed, with an error in a change of 13% (15% among films), against a bar of 10% and 69% for predicting no change", "least_change_taken_as_resolved": "17%"}}, "failed": {"Tauc gap, between like materials": "an error in a change of 29%, against a bar of 9% and 24% for predicting no change"}}, "remarks": ["Tauc's line is fitted to the cells' mean r²SCAN spectrum of independent electrons, raised by that much, where α is 100,000 to 400,000 cm⁻¹."], "density_g_per_cm3": {"mean": 4.865, "standard_error": 0.015, "cells": 6}, "youngs_modulus_gpa": {"mean": 42.596, "standard_error": 1.129, "cells": 6}, "refractive_index": {"mean": 3.165, "standard_error": 0.033, "cells": 4}, "static_dielectric_constant": {"mean": 15.495, "standard_error": 0.39, "cells": 4}, "tauc_gap_ev": {"mean": 1.053, "standard_error": 0.062, "cells": 4}, "mean_coordination": {"mean": 3.26, "standard_error": 0.01, "cells": 6}, "mean_bond_length_angstrom": {"mean": 2.478, "standard_error": 0.003, "cells": 6}, "formation_energy_ev_per_atom": {"mean": -0.354, "standard_error": 0.005, "cells": 6}, "reuss_lower_bound_on_youngs_modulus_gpa": 40.832, "neighbours": {"Ga": {"Ga": {"number": 0.038, "median_distance_angstrom": 2.435}, "Ge": {"number": 0.487, "median_distance_angstrom": 2.484}, "Se": {"number": 3.429, "median_distance_angstrom": 2.446}}, "Ge": {"Ga": {"number": 0.507, "median_distance_angstrom": 2.484}, "Ge": {"number": 1.36, "median_distance_angstrom": 2.524}, "Se": {"number": 1.747, "median_distance_angstrom": 2.523}}, "Se": {"Ga": {"number": 1.82, "median_distance_angstrom": 2.446}, "Ge": {"number": 0.891, "median_distance_angstrom": 2.523}}}, "spectrum": {"note": "Near and below the gap it includes the defect states that so fast a quench leaves.", "photon_energy_ev": [0.1, 0.6, 1.1, 1.6, 2.1, 2.6, 3.1, 3.6, 4.1], "epsilon_2": [0.0, 0.006, 0.617, 2.463, 4.614, 6.257, 7.768, 9.352, 10.627]}, "notes_on_the_results": {"remarks": ["HSE06's highest filled and lowest empty levels at Γ, which may be a defect's, lie 1.17, 1.00, 0.81, 1.17 eV apart in the cells. It puts the six levels on each side of the gap 0.39 eV further apart, on average, than r²SCAN does.", "The cells' own indices are 3.108, 3.204, 3.236, 3.111, and those cells' mean density is 4.874 g/cm³."]}, "run_times": ["melt and quench on a learned NEP in LAMMPS, and an anneal on PET-MAD-S 1.6, 6 runs (100 atoms): 1,034 to 1,424 s each on 4 vCPUs (AMD EPYC).", "r²SCAN+rVV10 relaxation in VASP, 6 runs (100 atoms): 292 to 895 s each on 16 vCPUs (AMD EPYC, Intel Xeon).", "r²SCAN response to a field in VASP, 4 runs (100 atoms): 1,167 to 1,825 s each on 16 vCPUs (AMD EPYC, Intel Xeon).", "r²SCAN+rVV10 force constants in VASP, 4 runs (100 atoms): 528 to 638 s each on 16 vCPUs (AMD EPYC).", "r²SCAN+rVV10 elastic constants in VASP, 6 runs (100 atoms): 518 to 795 s each on 16 vCPUs (AMD EPYC, Intel Xeon).", "HSE06 levels in VASP, 4 runs (100 atoms): 148 to 230 s each on 16 vCPUs (AMD EPYC).", "r²SCAN optical spectrum in VASP, 4 runs (100 atoms): 319 to 566 s each on 16 vCPUs (AMD EPYC)."]}